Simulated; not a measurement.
{"formula": "Cs2HgSBr6", "space_group": "I4/mmm", "property": "effective masses", "method": {"name": "r²SCAN+rVV10 without spin–orbit coupling or phonons, as the bare bands' conductivity masses, averaged over each edge's carriers at 300 K", "program": "The DFT code and BoltzTraP2 26.3.1", "known_error": "In our tests against HSE06 with spin–orbit coupling, r²SCAN's mean masses were 8% off for the electrons of 12 semiconductors and 13% off for the holes of nine, which were mostly too light."}, "notes": ["A carrier's mass is the harmonic mean over directions.", "The distance to the next band is the least at one k-point, among the states within 0.1 eV of the edge.", "Spin–orbit coupling on its heavy atoms can change the masses markedly.", "Coordinates of k are in the reciprocal axes of the conventional cell.", "The remaining notes are on the crystal's structure and ground state.", "The gap of a halide in r²SCAN+rVV10 is typically 25 to 35% too narrow, by our tests."], "structure": {"cell": {"a": 7.787, "c": 11.321}, "sites": [["Cs", "4d", 0, 0.5, 0.25], ["Hg", "2a", 0, 0, 0], ["S", "2b", 0, 0, 0.5], ["Br", "4e", 0, 0, 0.2198], ["Br", "8h", 0.2736, 0.2736, 0]], "relaxed_in": "r²SCAN+rVV10", "starting_structure": "a calculated one from the Alexandria database"}, "values": {"electron_mass_mₑ": 0.48, "electron_masses_by_direction_mₑ": {"in the ab plane": 1.1, "along c": 0.23}, "electron_density_of_states_mass_mₑ": 1.7, "effective_density_of_conduction_states_at_300_K_per_cm3": 5.5e+19, "conduction_bottom_at": "near k = (0.48, 0, 0)", "distance_to_the_next_conduction_band_eV": 0.71, "hole_mass_mₑ": 1.2, "hole_masses_by_direction_mₑ": {"in the ab plane": 2.3, "along c": 0.59}, "hole_density_of_states_mass_mₑ": 3.2, "effective_density_of_valence_states_at_300_K_per_cm3": 1.5e+20, "valence_top_at": "near k = (0, 0, 0.64)", "distance_to_the_next_valence_band_eV": 0.55}, "ground_state": {"method": "r²SCAN+rVV10", "program": "dft", "energy_above_hull_meV_per_atom": 42, "magnetic_order": "none"}, "run_times": {"this_property": ["r²SCAN+rVV10 single point with band energies, 2 runs (10 atoms, 3×3×3 k-mesh): 11 s (bands at 22 k-points) and 11 s (bands at 2 k-points) on 4 vCPUs (Intel Xeon).", "r²SCAN+rVV10 single point with band energies, 5 runs (10 atoms, 3×3×3 k-mesh): from 12 s (bands at 250 k-points) to 24 s (bands at 320 k-points) on 16 vCPUs (Intel Xeon), summing to 85 s.", "BoltzTraP2, band interpolation and Boltzmann transport (10 atoms, 3 bands, 609 irreducible k-points): 8 s on 4 vCPUs (Intel Xeon).", "Together these used 25 vCPU-minutes."]}}